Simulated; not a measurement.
{"series": "Core levels after a step on several surfaces: a surface X displaces CO from Ni(CO)₄", "what_changes": "the surface", "about": "These values are gathered from the members' own records, and the series may have further members that aren't given here. A pair of members is compared in the methods that have both. The methods disagree on it if two put it in opposite orders, each by more than any stated margin, and it's otherwise too close to tell if one is within that margin. Signs are counted likewise. A percentage is null where the mean size is within the margin. Agreement between methods doesn't show that they're right.", "quantities": [{"quantity": "Ni 2p3/2 binding energy from the clean face's vacuum level, in eV", "methods_and_checks": ["Plane-wave PAW DFT in VASP 6.6.1, as the difference of total energies with and without a core hole, corrected on a surface for the hole's periodic images. Each functional takes the same structure, which r²SCAN+rVV10 in our DFT code relaxed, mostly from a learned potential's proposal. Each element's binding energies are tied to one measured line, so the functionals' agreement on their size shows little, and it's their changes between members that test them. The runs have a frozen core, and on our test molecules r²SCAN's 2p shifts of Al, Si, P and S were on average 6 to 7% larger than all-electron PySCF's, by up to 0.6 eV, and some metals' were off by as large a share or more. A small shift whose initial- and final-state parts nearly cancel can be off by a larger one. A member with unlike atoms of an element gives the sort that its note names. Unless the quantity names an element, that atom can be of another element from one member to the next, as the one that binds comes first. Outside metals each face has its own zero, its vacuum level, so a change of binding energy between faces includes that of their potentials, and spectra wouldn't show it as it stands. Members can differ in their site and coverage, and their own records have the known errors."], "members": [{"member": "hydroxylated monoclinic HfO₂(-111), with 2.3 terminal OH and 2.3 bridging OH per nm²", "note": "2p3/2 of Ni in C3NiO3, bonded to 3 C, and to O of the surface; its sort is unchecked against measurements", "r²SCAN": 859.82, "HSE06": 859.87, "PBEsol": 859.76}, {"member": "hydroxylated α-Al₂O₃(0001), with 15.3 bridging OH per nm²", "note": "2p3/2 of Ni in C3NiO3, bonded to 3 C, and to O of the surface; its sort is unchecked against measurements", "r²SCAN": 859.27, "HSE06": 859.31, "PBEsol": 859.22}, {"member": "α-cristobalite SiO₂(101) with 4.9 single silanols per nm²", "note": "2p3/2 of Ni in C3NiO3, bonded to 3 C, and to O of the surface; its sort is unchecked against measurements", "r²SCAN": 860.19, "HSE06": 860.19, "PBEsol": 860.12}, {"member": "β-Si₃N₄(0001) with 6.0 NH₂ and 6.0 NH per nm²", "note": "2p3/2 of Ni in C3NiO3, bonded to 3 C, and to N of the surface; its sort is unchecked against measurements", "r²SCAN": 858.73, "HSE06": 858.78, "PBEsol": 858.68}], "agreement": {"margin": 0.1, "all methods": {"on_each_member's_sign": {"agree": 4, "disagree": 0}, "on_each_pair's_order": {"agree": 6, "disagree": 0}}, "HSE06 against r²SCAN": {"on_each_member's_sign": {"agree": 4, "disagree": 0}, "on_each_pair's_order": {"agree": 6, "disagree": 0}, "mean_difference": 0.035, "mean_absolute_difference_as_percent_of_the_mean_size": 0.0, "mean_absolute_difference_in_changes_between_members_as_percent_of_their_mean_size": 3.2}, "PBEsol against r²SCAN": {"on_each_member's_sign": {"agree": 4, "disagree": 0}, "on_each_pair's_order": {"agree": 6, "disagree": 0}, "mean_difference": -0.0575, "mean_absolute_difference_as_percent_of_the_mean_size": 0.0, "mean_absolute_difference_in_changes_between_members_as_percent_of_their_mean_size": 1.4}}}, {"quantity": "C 1s binding energy from the clean face's vacuum level, in eV", "methods_and_checks": ["Plane-wave PAW DFT in VASP 6.6.1, as the difference of total energies with and without a core hole, corrected on a surface for the hole's periodic images. Each functional takes the same structure, which r²SCAN+rVV10 in our DFT code relaxed, mostly from a learned potential's proposal. Each element's binding energies are tied to one measured line, so the functionals' agreement on their size shows little, and it's their changes between members that test them. The runs have a frozen core, and on our test molecules r²SCAN's 2p shifts of Al, Si, P and S were on average 6 to 7% larger than all-electron PySCF's, by up to 0.6 eV, and some metals' were off by as large a share or more. A small shift whose initial- and final-state parts nearly cancel can be off by a larger one. A member with unlike atoms of an element gives the sort that its note names. Unless the quantity names an element, that atom can be of another element from one member to the next, as the one that binds comes first. Outside metals each face has its own zero, its vacuum level, so a change of binding energy between faces includes that of their potentials, and spectra wouldn't show it as it stands. Members can differ in their site and coverage, and their own records have the known errors."], "members": [{"member": "hydroxylated monoclinic HfO₂(-111), with 2.3 terminal OH and 2.3 bridging OH per nm²", "note": "1s of C in C3NiO3, bonded to O and Ni, and to Hf of the surface; its own record has a doubt; its sort is unchecked against measurements. Its energy was slow to settle, probably as electrons drifted into a level that the hole pulls down, so every functional's value may include some or all of that transfer.", "r²SCAN": 292.3, "HSE06": 292.71, "PBEsol": 292.31}, {"member": "hydroxylated α-Al₂O₃(0001), with 15.3 bridging OH per nm²", "note": "1s of C in C3NiO3, bonded to O and Ni; its own record has a doubt; its sort is unchecked against measurements. Its energy was slow to settle, probably as electrons drifted into a level that the hole pulls down, so every functional's value may include some or all of that transfer. Its values, but for PBEsol's, are from a second start, which stops sooner, with less transfer of electrons, and where a transfer is real the first may be the better.", "r²SCAN": 291.81, "HSE06": 292.26, "PBEsol": 291.79}, {"member": "α-cristobalite SiO₂(101) with 4.9 single silanols per nm²", "note": "1s of C in C3NiO3, bonded to O and Ni; its own record has a doubt; its sort is unchecked against measurements. Its energy was slow to settle, probably as electrons drifted into a level that the hole pulls down, so every functional's value may include some or all of that transfer.", "HSE06": 293.31, "PBEsol": 292.87}, {"member": "β-Si₃N₄(0001) with 6.0 NH₂ and 6.0 NH per nm²", "note": "1s of C in C3NiO3, bonded to O and Ni; its own record has a doubt; its sort is unchecked against measurements. Its energy was slow to settle, probably as electrons drifted into a level that the hole pulls down, so every functional's value may include some or all of that transfer. Its values, but for PBEsol's, are from a second start, which stops sooner, with less transfer of electrons, and where a transfer is real the first may be the better.", "r²SCAN": 291.18, "HSE06": 291.62, "PBEsol": 291.16}]}, {"quantity": "O 1s binding energy from the clean face's vacuum level, in eV", "methods_and_checks": ["Plane-wave PAW DFT in VASP 6.6.1, as the difference of total energies with and without a core hole, corrected on a surface for the hole's periodic images. Each functional takes the same structure, which r²SCAN+rVV10 in our DFT code relaxed, mostly from a learned potential's proposal. Each element's binding energies are tied to one measured line, so the functionals' agreement on their size shows little, and it's their changes between members that test them. The runs have a frozen core, and on our test molecules r²SCAN's 2p shifts of Al, Si, P and S were on average 6 to 7% larger than all-electron PySCF's, by up to 0.6 eV, and some metals' were off by as large a share or more. A small shift whose initial- and final-state parts nearly cancel can be off by a larger one. A member with unlike atoms of an element gives the sort that its note names. Unless the quantity names an element, that atom can be of another element from one member to the next, as the one that binds comes first. Outside metals each face has its own zero, its vacuum level, so a change of binding energy between faces includes that of their potentials, and spectra wouldn't show it as it stands. Members can differ in their site and coverage, and their own records have the known errors."], "members": [{"member": "hydroxylated monoclinic HfO₂(-111), with 2.3 terminal OH and 2.3 bridging OH per nm²", "note": "1s of O in C3NiO3, bonded to C; its sort is unchecked against measurements", "r²SCAN": 538.67, "HSE06": 538.78, "PBEsol": 538.67}, {"member": "hydroxylated α-Al₂O₃(0001), with 15.3 bridging OH per nm²", "note": "1s of O in C3NiO3, bonded to C; its own record has a doubt; its sort is unchecked against measurements. Its energy was slow to settle, probably as electrons drifted into a level that the hole pulls down, so every functional's value may include some or all of that transfer.", "r²SCAN": 538.14, "HSE06": 538.23, "PBEsol": 538.15}, {"member": "α-cristobalite SiO₂(101) with 4.9 single silanols per nm²", "note": "1s of O in C3NiO3, bonded to C; its sort is unchecked against measurements", "r²SCAN": 539.21, "HSE06": 539.24, "PBEsol": 539.22}, {"member": "β-Si₃N₄(0001) with 6.0 NH₂ and 6.0 NH per nm²", "note": "1s of O in C3NiO3, bonded to C; its own record has a doubt; its sort is unchecked against measurements. Its energy was slow to settle, probably as electrons drifted into a level that the hole pulls down, so every functional's value may include some or all of that transfer.", "r²SCAN": 537.52, "HSE06": 537.61, "PBEsol": 537.54}], "agreement": {"margin": 0.1, "all methods": {"on_each_member's_sign": {"agree": 4, "disagree": 0}, "on_each_pair's_order": {"agree": 6, "disagree": 0}}, "HSE06 against r²SCAN": {"on_each_member's_sign": {"agree": 4, "disagree": 0}, "on_each_pair's_order": {"agree": 6, "disagree": 0}, "mean_difference": 0.08, "mean_absolute_difference_as_percent_of_the_mean_size": 0.0, "mean_absolute_difference_in_changes_between_members_as_percent_of_their_mean_size": 4.3}, "PBEsol against r²SCAN": {"on_each_member's_sign": {"agree": 4, "disagree": 0}, "on_each_pair's_order": {"agree": 6, "disagree": 0}, "mean_difference": 0.01, "mean_absolute_difference_as_percent_of_the_mean_size": 0.0, "mean_absolute_difference_in_changes_between_members_as_percent_of_their_mean_size": 1.1}}}, {"quantity": "shift from the substrate's own line, of a surface atom that the species has changed, in eV", "methods_and_checks": ["Plane-wave PAW DFT in VASP 6.6.1, as the difference of total energies with and without a core hole, corrected on a surface for the hole's periodic images. Each functional takes the same structure, which r²SCAN+rVV10 in our DFT code relaxed, mostly from a learned potential's proposal. Each element's binding energies are tied to one measured line, so the functionals' agreement on their size shows little, and it's their changes between members that test them. The runs have a frozen core, and on our test molecules r²SCAN's 2p shifts of Al, Si, P and S were on average 6 to 7% larger than all-electron PySCF's, by up to 0.6 eV, and some metals' were off by as large a share or more. A small shift whose initial- and final-state parts nearly cancel can be off by a larger one. A member with unlike atoms of an element gives the sort that its note names. Unless the quantity names an element, that atom can be of another element from one member to the next, as the one that binds comes first. Outside metals each face has its own zero, its vacuum level, so a change of binding energy between faces includes that of their potentials, and spectra wouldn't show it as it stands. Members can differ in their site and coverage, and their own records have the known errors."], "members": [{"member": "hydroxylated monoclinic HfO₂(-111), with 2.3 terminal OH and 2.3 bridging OH per nm²", "note": "4f7/2 of surface Hf bonded to 6 O, and to C of the species; its own record has a doubt; its sort is unchecked against measurements. Its energy was slow to settle, probably as electrons drifted into a level that the hole pulls down, so every functional's value may include some or all of that transfer.", "HSE06": 0.18, "PBEsol": 0.13}, {"member": "hydroxylated α-Al₂O₃(0001), with 15.3 bridging OH per nm²", "note": "1s of surface O bonded to H and 2 Al, and to Ni of the species; its sort is unchecked against measurements", "r²SCAN": 1.58, "HSE06": 1.52, "PBEsol": 1.51}, {"member": "α-cristobalite SiO₂(101) with 4.9 single silanols per nm²", "note": "1s of surface O bonded to H and Si, and to Ni of the species; its sort is unchecked against measurements", "r²SCAN": 0.85, "HSE06": 0.78, "PBEsol": 0.82}, {"member": "β-Si₃N₄(0001) with 6.0 NH₂ and 6.0 NH per nm²", "note": "1s of surface N bonded to 2 H and Si, and to Ni of the species; its sort is unchecked against measurements", "r²SCAN": 2.03, "HSE06": 1.99, "PBEsol": 1.92}]}]}